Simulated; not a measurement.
{"formula": "C", "space_group": "Fd-3m", "property": "a dopant's or impurity's charge states, levels and formation energy", "of": {"defect": "B on C's site"}, "series": ["Guests on C's site in C (Fd-3m)", "B on C's site in different crystals"], "results": {"r²SCAN": {"method": {"name": "r²SCAN supercell at one k-point, searched from several starting structures in PBEsol, corrected for its size, and set against HSE06's band edges, with the energies of the states that are stable or nearly so from a larger supercell of 280 atoms", "program": "VASP 6.6.1 for the supercells and the alignment of the band edges, and our DFT code for the host's permittivities, gap in HSE06 and competing phases, with our own scripts for the search, the relaxations and the size correction", "known_error": "As it's run here, 23 levels of single acceptors were 0.20 eV from measured ones on average, or 48% of their mean depth, and mostly too deep. It gave no value for 1 more, which may be the harder ones. The tests of the method as it's run here weren't blind: the calculation, and our rules for which values count, were refined after results on those cases had been seen, though nothing was fitted to them. With earlier builds and no larger supercell, a blind test missed our pass mark on 15 acceptors, whose depths were 0.20 eV from measured ones on average (75% of the mean depth), and mostly too large. Formation energies were checked only for 8 interstitial 3d metals in Si, and were 0.43 eV (16%) from measured ones on average, and mostly too low.", "formation_energies": "They are VASP's, all raised by 0.01 eV, which is our DFT code's difference from it on single points at a charge of −1, each with its own elements. That is because VASP's PAW files here are lighter."}, "values": {"host_band_gap_in_HSE06_eV": 5.3, "stable_charges": [0, -1], "transition_levels": [{"charges": "0/-1", "above_valence_band_eV": 0.28, "below_conduction_band_eV": 5.02, "kind": "probably a shallow acceptor"}], "formation_energy_with_fermi_level_at_valence_band_top_eV": {"0": 2.02, "-1": 2.3}, "formation_energy_with_fermi_level_in_mid_gap_eV": -0.35, "growth_for_these_energies": {"favours_the_defect": "most", "chemical_potentials_from_elements_at_0_K_eV": {"B": -0.19, "C": 0.12}, "in_equilibrium_with": ["solid B₄C from the Materials Project"]}, "unpaired_electrons": {"0": 1, "-1": 0}}, "bader_charges": {"method": "Bader's partition of r²SCAN's density in our DFT code, on VASP's structures and spins, in units of e. They are usually much smaller than formal charges.", "by_the_cell's_charge": {"0": {"guest": 1.99, "atom_that_it_replaces": 0.0, "nearest_neighbours": [{"element": "C", "count": 4, "mean_charge": -0.49, "in_the_perfect_crystal": 0.0}]}, "−1": {"guest": 2.0, "atom_that_it_replaces": 0.0, "nearest_neighbours": [{"element": "C", "count": 4, "mean_charge": -0.5, "in_the_perfect_crystal": 0.0}]}}}, "second_code": {"method": "Our DFT code repeated the stable states in r²SCAN as single points on VASP's structures and spins, with its own PAW files and its own energies of the elements. It then searched each for a lower electronic state, with the spin free and the atoms held. The structures, the band edges, any change in a larger supercell and any hydrogen-like estimate are taken from the first calculation, so those aren't checked.", "levels_above_valence_band": {"(0/−1)": {"VASP_eV": 0.28, "dft_eV": 0.27, "difference_as_percent_of_the_gap": -0.1}}, "formation_energy_from_the_elements_in_mid_gap": {"VASP_eV": -0.66, "dft_eV": -0.65, "difference_as_percent": 1.8}, "search_by_charge": {"0": "It found no state more than 0.05 eV lower.", "−1": "It found no state more than 0.05 eV lower."}}}, "HSE06": {"method": {"name": "HSE06 supercell at one k-point, with the atoms relaxed from where r²SCAN left them after a search in PBEsol, and corrected for its size, with r²SCAN's changes of energy in a larger supercell of 280 atoms", "program": "Our DFT code, after the semilocal runs in VASP 6.6.1, with our own scripts for the search, the relaxations and the size correction", "known_error": "As it's run here, 22 levels of single acceptors were 0.12 eV from measured ones on average, or 29% of their mean depth. It gave no value for 2 more, which may be the harder ones. The tests of the method as it's run here weren't blind: the calculation, and our rules for which values count, were refined after results on those cases had been seen, though nothing was fitted to them."}, "values": {"host_band_gap_eV": 5.3, "stable_charges": [0, -1], "transition_levels": [{"charges": "0/-1", "above_valence_band_eV": 0.41, "below_conduction_band_eV": 4.89, "doubt": "Its hole may be widely spread, which in so small a cell makes it too deep"}]}}, "DD-RSH-CAM": {"method": {"name": "DD-RSH-CAM supercell at one k-point, with the atoms relaxed from where r²SCAN left them after a search in PBEsol, and corrected for its size, with r²SCAN's changes of energy in a larger supercell of 280 atoms", "program": "Our DFT code, after the semilocal runs in VASP 6.6.1, with our own scripts for the search, the relaxations and the size correction", "known_error": "As it's run here, 20 levels of single acceptors were 0.53 eV from measured ones on average, or 122% of their mean depth, and mostly too deep. We count that as a miss. It gave no value for 4 more, which may be the harder ones. The tests of the method as it's run here weren't blind: the calculation, and our rules for which values count, were refined after results on those cases had been seen, though nothing was fitted to them."}, "values": {"stable_charges": null, "transition_levels": null}}}, "agreement": "The functionals r²SCAN and HSE06 agree that this defect can turn negative (an acceptor level), and that it is stable at a charge of 0 and −1. A level counts here however deep it is, and needn't dope the crystal. The defect has no settled list of charges in DD-RSH-CAM. The one level that can be compared is (0/−1): r²SCAN and HSE06 put it 5% and 8% of the way up their gaps, and differ by 3% of the gap. Levels that aren't settled in DD-RSH-CAM are left out of this comparison, and may differ more. These results aren't independent: the hybrids start from r²SCAN's structures and spins, or from each other's, and try no other charge, and r²SCAN takes HSE06's band edges.", "formation_energy_from_the_elements_in_mid_gap": {"about": "The guest comes from its element at 0 K, and any atom that it replaces returns to its own, so no compound limits their chemical potentials. The Fermi level is in the middle of HSE06's gap, and each method has its own lowest charge there. The elements have r²SCAN's structures and magnetic orders in each method, but for weak moments and moves worth under 0.05 eV, and any change that r²SCAN found in a larger supercell is added in each. Unless it's noted otherwise, the r²SCAN and rev-vdW-DF2 values are VASP's, shifted by our DFT code's difference from it on single points in r²SCAN. The HSE06 value comes from the same code and supercells as its levels, with no dispersion forces. The rev-vdW-DF2 value comes from single points in VASP on r²SCAN's structures and spins, at each charge within 0.5 eV of the lowest in r²SCAN. HSE06's and rev-vdW-DF2's formation energies haven't been checked against measurements.", "r²SCAN": {"program": "VASP, shifted towards our DFT code", "charge": -1, "energy_eV": -0.65}, "HSE06": {"program": "our DFT code", "charge": -1, "energy_eV": -0.64, "by_charge_with_fermi_level_at_valence_band_top_eV": {"0": 1.6, "−1": 2.01}}, "rev-vdW-DF2": {"program": "VASP, shifted towards our DFT code", "charge": -1, "energy_eV": -0.65}, "agreement": {"on_the_sign": "they agree", "spread_eV": 0.01, "spread_as_percent_of_the_mean_size": 2}}, "explaining_quantities": {"about": "These are for the first supercell, and the charges that came out stable, except those whose energy is only an estimate. Each functional relaxes from the last one's structure, and stops once it's predicted to gain under 8 meV more (16 in r²SCAN, after its first step), so distances may be a few hundredths of an Å off its own minimum, or still the last one's. One k-point can split bonds that should be equal, by as much as 6% for a soft centre in a narrow gap, and so a splitting of that size doesn't show a real distortion. A guest's move off its site may be false too. Orbitals are Kohn–Sham ones at the supercell's one k-point, which misses the band edges, and count from that functional's own valence-band top with no correction for the cell's charge, so they aren't transition levels. The nearest atoms needn't all be bonded.", "host_band_edges_on_r²SCAN's_structure_with_the_mean_potentials_aligned": {"r²SCAN": {"valence_band_top_eV": 0.0, "conduction_band_bottom_eV": 4.33}, "HSE06": {"valence_band_top_eV": -0.6, "conduction_band_bottom_eV": 4.7}}, "host_static_permittivity_in_r²SCAN_principal_values": [5.8, 5.8, 5.8], "r²SCAN": {"moments_and_shares": "within VASP's atomic spheres", "nearest_atoms_of_the_replaced_atom_Å": {"C": [1.54, 1.54, 1.54, 1.54]}, "by_charge": {"0": {"no_atom_moved_in_this_functional": true, "nearest_atoms_Å": {"C": [1.57, 1.57, 1.59, 1.6]}, "guest_off_its_site_Å": 0.02, "largest_move_of_a_host_atom_Å": 0.05, "the_cell's_moment_μB": 1, "moment_on_the_guest_μB": 0.03, "highest_filled_orbital": {"eV": 0.05, "percent_on_the_guest": 3}, "lowest_empty_orbital": {"eV": 0.16, "percent_on_the_guest": 4}}, "-1": {"no_atom_moved_in_this_functional": true, "nearest_atoms_Å": {"C": [1.58, 1.58, 1.58, 1.58]}, "guest_off_its_site_Å": 0.0, "largest_move_of_a_host_atom_Å": 0.04, "the_cell's_moment_μB": 0, "highest_filled_orbital": {"eV": 0.05, "percent_on_the_guest": 4}, "lowest_empty_orbital": {"eV": 5.07, "percent_on_the_guest": 0}}}}, "HSE06": {"moments_and_shares": "Hirshfeld's and Voronoi's, in our DFT code", "nearest_atoms_of_the_replaced_atom_Å": {"C": [1.54, 1.54, 1.54, 1.54]}, "by_charge": {"0": {"no_atom_moved_in_this_functional": true, "nearest_atoms_Å": {"C": [1.57, 1.57, 1.59, 1.6]}, "guest_off_its_site_Å": 0.02, "largest_move_of_a_host_atom_Å": 0.05, "the_cell's_moment_μB": 1, "moment_on_the_guest_μB": 0.04, "highest_filled_orbital": {"eV": 0.02, "percent_on_the_guest": 3}, "lowest_empty_orbital": {"eV": 0.45, "percent_on_the_guest": 4}}, "-1": {"no_atom_moved_in_this_functional": true, "nearest_atoms_Å": {"C": [1.58, 1.58, 1.58, 1.58]}, "guest_off_its_site_Å": 0.0, "largest_move_of_a_host_atom_Å": 0.04, "the_cell's_moment_μB": 0, "highest_filled_orbital": {"eV": 0.02, "percent_on_the_guest": 4}, "lowest_empty_orbital": {"eV": 6.08, "percent_on_the_guest": 0}}}}, "DD-RSH-CAM": {"moments_and_shares": "Hirshfeld's and Voronoi's, in our DFT code", "nearest_atoms_of_the_replaced_atom_Å": {"C": [1.54, 1.54, 1.54, 1.54]}, "by_charge": {"+1": {"is_settled": false, "nearest_atoms_Å": {"C": [1.56, 1.56, 1.61, 1.62]}, "guest_off_its_site_Å": 0.03, "largest_move_of_a_host_atom_Å": 0.06, "the_cell's_moment_μB": 0, "highest_filled_orbital": {"eV": -0.74, "percent_on_the_guest": 7}, "lowest_empty_orbital": {"eV": 0.86, "percent_on_the_guest": 4}}, "0": {"is_settled": false, "no_atom_moved_in_this_functional": true, "nearest_atoms_Å": {"C": [1.57, 1.57, 1.59, 1.6]}, "guest_off_its_site_Å": 0.02, "largest_move_of_a_host_atom_Å": 0.05, "the_cell's_moment_μB": 1, "moment_on_the_guest_μB": 0.04, "highest_filled_orbital": {"eV": 0.01, "percent_on_the_guest": 3}, "lowest_empty_orbital": {"eV": 0.82, "percent_on_the_guest": 4}}, "-1": {"is_settled": false, "no_atom_moved_in_this_functional": true, "nearest_atoms_Å": {"C": [1.58, 1.58, 1.58, 1.58]}, "guest_off_its_site_Å": 0.0, "largest_move_of_a_host_atom_Å": 0.04, "the_cell's_moment_μB": 0, "highest_filled_orbital": {"eV": 0.0, "percent_on_the_guest": 4}, "lowest_empty_orbital": {"eV": 6.38, "percent_on_the_guest": 0}}}}}, "structure": {"host": {"relaxed_in": "r²SCAN", "relaxed_by": "our DFT code", "origin_choice": 2, "cell": {"a": 3.56}, "sites": [["C", "8a", 0.125, 0.125, 0.125]], "starting_structure": "a measured one from the Crystallography Open Database"}, "defect_in_r²SCAN": {"supercell_vectors_Å": [[7.119, -7.119, 0.0], [7.119, 0.0, 7.119], [0.0, -7.119, 7.119]], "the_16_nearest_atoms_from_the_guest_by_charge_Å": {"0": [["C", 0.9, 0.91, -0.91], ["C", 0.9, -0.91, 0.91], ["C", -0.94, -0.91, -0.91], ["C", -0.94, 0.91, 0.91], ["C", 1.78, 0.01, -1.78], ["C", 1.77, -0.01, 1.79], ["C", 1.78, -1.78, 0.01], ["C", 1.77, 1.79, -0.01], ["C", -0.01, -1.78, -1.78], ["C", -0.02, 1.78, 1.78], ["C", 0.0, 1.79, -1.78], ["C", 0.0, -1.78, 1.79], ["C", -1.8, -0.01, -1.78], ["C", -1.8, -1.78, 0.0], ["C", -1.8, 1.78, 0.01], ["C", -1.8, 0.01, 1.79]], "-1": [["C", -0.91, 0.91, 0.91], ["C", -0.91, -0.91, -0.91], ["C", 0.92, 0.91, -0.91], ["C", 0.92, -0.91, 0.91], ["C", -1.78, -0.01, -1.78], ["C", 0.01, -1.78, 1.78], ["C", 0.01, 1.78, -1.78], ["C", -1.78, -1.78, -0.01], ["C", -1.78, 1.78, 0.01], ["C", 1.79, 1.78, -0.01], ["C", 1.79, 0.01, -1.78], ["C", -1.78, 0.01, 1.79], ["C", -0.01, 1.78, 1.78], ["C", 1.78, -0.01, 1.78], ["C", 1.79, -1.78, 0.01], ["C", -0.01, -1.78, -1.78]]}}}, "notes": {"on all the methods": ["Charges from +1 to −1 were calculated, in a supercell of 128 atoms whose images lie 10.1 Å apart. There, at one mean-value k-point, away from Γ, VASP relaxed 21 defect structures with PBEsol, and then, with r²SCAN, the best at each charge that the defect held. A relaxation stops, often at its first step in the second functional, once it is predicted to gain under 4 meV more in the first or 8 meV in the second (16 after its first step), and that gain is counted. One that runs out of steps may have up to 50 meV left. The size correction (after Kumagai and Oba) uses a static permittivity of 5.8. Of the structures in PBEsol, 12 began from random distortions, at charges of +1, 0 and −1. Where PBEsol left other forms near the best there, the lowest few were relaxed in r²SCAN too. That stage found no clearly lower state that is counted.", "Every value leaves out spin–orbit coupling, which in r²SCAN hardly changes the host's gap.", "The host was relaxed with its symmetry kept. On a coarser k-mesh that both codes took, VASP's gap with the supercell's PAW files differs from our DFT code's in HSE06 by −0.018 eV (−0.3%), and in DD-RSH-CAM by −0.009 eV (−0.2%).", "DD-RSH-CAM's share of exact exchange comes from the electronic permittivity in r²SCAN, and wasn't made self-consistent. Fitted to the screening in the random-phase approximation on r²SCAN's bands, its inverse range is 1.68 Å⁻¹.", "The search can still miss a lower structure. In 91 settled defects of a random sample, twelve further random starting structures at each charge that they held lowered the least energy at some Fermi level by over 0.1 eV in 11, in r²SCAN's first supercell. The median of those falls was 0.4 eV (17% of the gap), and the largest 1.9 eV. Counting unstable charges too, 27 of 424 states fell by over 0.1 eV. This record's values include no such further random structures.", "To scale any error here, 0.1 eV is 1.9% of this crystal's gap in HSE06. The tests and other runs of ours that the methods' notes cite mostly used earlier builds of the programs."], "on r²SCAN": ["Aligned by the mean electrostatic potential, HSE06's valence-band top lies 0.60 eV below r²SCAN's, and its conduction-band bottom 0.38 eV above r²SCAN's, whose gap is 4.33 eV with the supercell's settings. Unless it is said below, a deep level stays put while those edges move, so its depth changes by that edge's shift.", "With r²SCAN, VASP also relaxed the states that are stable or nearly so in a larger supercell, of 280 atoms whose images lie 12.8 Å apart, and corrected them likewise. That changed their energies by +0.05 eV at +1, +0.06 eV at 0 and −0.03 eV at −1. The results include those changes, while the structures and the relaxation that follows a capture are the first cell's. Any other charge takes the change of the nearest one that was repeated. Counting from the valence-band top, the first cell alone gave (0/−1) at 0.37 eV.", "At a charge of 0 the hole has a wide orbital made of the band's own states, so that hole's energy is counted from the valence-band top, and moves with it from r²SCAN to HSE06.", "At a charge of −1, it has 4 C at 1.58 Å, where C had 4 C at 1.54 Å. At a charge of 0, with one unpaired electron, it has 4 C at 1.57 to 1.60 Å, where C had 4 C at 1.54 Å.", "The following capture's numbers are only for information, and aren't settled, since a carrier has a wide orbital, which so small a cell confines. At a charge of 0 the defect can capture an electron from the conduction-band bottom, which frees 5.02 eV. The atoms then move, by 0.2 amu^½ Å in mass-weighted distance, and give 0.07 eV to phonons, so the emission peaks at 4.95 eV. They relax too little within the cell for the phonons' energy to be told from noise, but by a classical estimate the band is 0.15 eV wide at half its height at 300 K. As it came, that energy is 157 meV, for a Huang–Rhys factor of 0.5, which is only for information. The two states' parabolas cross 81.7 eV up, which is the classical barrier to capture without light. Any error in HSE06's gap passes into these energies.", "With the Fermi level at the valence-band top, the formation energy is 2.17 eV at a charge of +1. By these runs that charge is never stable, and in a larger cell the defect may not keep it.", "With the Fermi level less than 3.00 eV below the conduction-band bottom its energy is below zero, so it would form until it had pushed the Fermi level back.", "The level (0/−1) is probably shallow, since nearly all of its depth is the correction for the cell's size. HSE06 often makes so wide a gap too narrow, by a few tenths of an eV or, in the widest, by over 2 eV, so levels may lie further from one edge or both than is given, and one just inside the true gap may be missed. The edges' error also passes into the formation energies of charged states, and of those with a shallow or localised carrier.", "The chemical potentials rest on energies at 0 K in r²SCAN, by our DFT code, of the elements, the host and any competing phases, each relaxed within its symmetry and searched for lower magnetic states in small cells. Those phases were picked from lists of known and predicted crystals by earlier calculations and learned potentials' estimates, so one may have been missed. Unmeasured cells that seem to be only the host with a little of the guest weren't counted.", "Carbon's chemical potential is diamond's own, counted from graphite.", "Only the nearest neighbours are listed, so longer bonds may be left out."], "on HSE06": ["Our DFT code then relaxed the perfect cell and three of the defect's structures in HSE06, on the same lattice. The perfect cell's atoms hardly moved. The valence-band top is the perfect cell's highest level, moved by HSE06's step from its k-point to the true top, and the gap of 5.3 eV is HSE06's by our DFT code.", "A carrier is widely spread in the hybrid. In so small a cell such a hole's exchange with itself and the size correction tend to make its level too deep, and it may really be shallow.", "At each structure's end our DFT code searched for a lower electronic state, with the net spin free. The atoms were held in that search, so it can miss a state that is lower only once they have moved. For the states that count it found none more than 0.03 eV lower.", "With r²SCAN, VASP also relaxed the states that are stable or nearly so in a larger supercell, of 280 atoms whose images lie 12.8 Å apart, and corrected them likewise. That changed their energies by +0.05 eV at +1, +0.06 eV at 0 and −0.03 eV at −1. HSE06 wasn't run in that cell, and its energies at those charges are given the same changes. Any other charge takes the change of the nearest one that was repeated.", "As the Fermi level rises through the gap, the defect's charge goes from 0 to −1. (0/−1) lies 0.41 eV above the valence-band top and 4.89 eV below the conduction-band bottom. No positive state was found to be stable in the gap (though the crossing (+1/0) lies only 0.01 eV inside the valence band).", "Counting from the valence-band top, the study from r²SCAN's energies, in the same gap, has (0/−1) at 0.28 eV.", "At a charge of −1, it has 4 C at 1.58 Å, where C had 4 C at 1.54 Å. At a charge of 0, with one unpaired electron, it has 4 C at 1.57 to 1.60 Å, where C had 4 C at 1.54 Å.", "The defect's own relaxation in HSE06 gained 0.00 eV at +1, 0.00 eV at 0 and 0.00 eV at −1. At a charge of 0 a carrier has a wide orbital, which in so small a cell gains up to 0.18 eV too much by exchange with itself, so it may be bound that much less.", "The following capture's numbers are only for information, and aren't settled, since a carrier has a wide orbital, which so small a cell confines. At a charge of 0 the defect can capture an electron from the conduction-band bottom, which frees 4.89 eV. The atoms then move, by 0.2 amu^½ Å in mass-weighted distance, and give 0.07 eV to phonons, so the emission peaks at 4.81 eV. They relax too little within the cell for the phonons' energy to be told from noise, but by a classical estimate the band is 0.14 eV wide at half its height at 300 K. As it came, that energy is 161 meV, for a Huang–Rhys factor of 0.5, which is only for information. The two states' parabolas cross 79.3 eV up, which is the classical barrier to capture without light. Any error in HSE06's gap passes into these energies.", "HSE06 often makes so wide a gap too narrow, by a few tenths of an eV or, in the widest, by over 2 eV, so levels may lie further from one edge or both than is given, and one just inside the true gap may be missed.", "Only the nearest neighbours are listed, so longer bonds may be left out."], "on DD-RSH-CAM": ["Our DFT code then relaxed the perfect cell and three of the defect's structures in DD-RSH-CAM, on the same lattice. The perfect cell's atoms hardly moved. The valence-band top is the perfect cell's highest level, moved by DD-RSH-CAM's step from its k-point to the true top, and the gap of 5.6 eV is DD-RSH-CAM's by our DFT code. DD-RSH-CAM's share of exact exchange falls from 100% at short range to 17% at long range, which is the inverse of the crystal's electronic permittivity, and is half way between at 0.3 Å.", "At each structure's end our DFT code searched for a lower electronic state, with the net spin free. The atoms were held in that search, so it can miss a state that is lower only once they have moved. For the states that count it found none more than 0.03 eV lower.", "With r²SCAN, VASP also relaxed the states that are stable or nearly so in a larger supercell, of 280 atoms whose images lie 12.8 Å apart, and corrected them likewise. That changed their energies by +0.05 eV at +1, +0.06 eV at 0 and −0.03 eV at −1. DD-RSH-CAM wasn't run in that cell, and its energies at those charges are given the same changes. Any other charge takes the change of the nearest one that was repeated.", "Its levels in DD-RSH-CAM aren't settled, since at a charge of +1 and 0 a carrier has a wide orbital, which in so small a cell gains up to 0.3 eV too much by exchange with itself.", "Counting from the valence-band top, the study from r²SCAN's energies, in HSE06's gap of 5.3 eV, has (0/−1) at 0.28 eV. That puts (0/−1) 5.02 eV below HSE06's conduction-band bottom.", "These further numbers aren't settled. By DD-RSH-CAM's own states, at +1, 0 and −1, (+1/0) lies 0.18 eV above the valence-band top, and (0/−1) lies 0.59 eV above the valence-band top. The energy of so spread a hole depends on the cell. At its one k-point, the perfect crystal's highest filled level lies 0.29 eV below the valence-band top, and the hole gains up to 0.34 eV by exchange with itself."]}, "run_times": ["HSE06 single point, with a search for lower states, in our DFT code, 2 runs (128 atoms): 126 to 157 s each on 8 vCPUs (AMD EPYC).", "HSE06 relaxation, with a search for lower states, in our DFT code, 4 runs (128 atoms): 75 to 379 s each on 8 vCPUs (AMD EPYC, Intel Xeon).", "HSE06 band edges of the host in our DFT code (2 atoms): 4 s on 16 vCPUs (AMD EPYC).", "DD-RSH-CAM single point, with a search for lower states, in our DFT code (128 atoms): 410 s on 8 vCPUs (Intel Xeon).", "DD-RSH-CAM relaxation, with a search for lower states, in our DFT code, 4 runs (128 atoms): 77 to 520 s each on 8 vCPUs (AMD EPYC, Intel Xeon).", "DD-RSH-CAM band edges of the host in our DFT code (2 atoms): 6 s on 16 vCPUs (AMD EPYC).", "HSE06 single point of a reference in our DFT code, 2 runs (4 to 12 atoms): 14 to 16 s each on 8 vCPUs (AMD EPYC).", "r²SCAN single point, with a search for lower states, in our DFT code, 3 runs (128 atoms): 27 to 64 s each on 8 vCPUs (AMD EPYC, Intel Xeon).", "r²SCAN single point of a reference in our DFT code, 2 runs (4 to 12 atoms): 3 to 4 s each on 8 vCPUs (AMD EPYC)."]}